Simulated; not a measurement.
{"formula": "MnGe", "space_group": "P2_13", "property": "phonon spectrum", "method": {"name": "harmonic phonons by finite displacements in r²SCAN", "program": "The DFT code for the forces and phonopy 4.13 for the dynamical matrices, with our own scripts for the force constants, their interpolation and the sums", "known_error": "In our tests on crystals that r²SCAN makes magnetic metals, the highest optical frequency at Γ, without any longitudinal shift, was typically 4% from the measured one and at worst 19% (12 crystals), but it gave a stable ferromagnet (hcp Co) a large imaginary mode in two programs. Those tests had phonopy's usual interpolation, and not this one, which hasn't been tested against measurement. It's least sure for the softest sound waves, which it can make too stiff or too soft, and so for the displacements, above all in layers, chains or molecules."}, "notes": ["The force constants are from frozen waves at 8 distinct wavevectors, on a superlattice that is at least 9 Å across. One 10.5 Å across wasn't run, since it might have passed our limits on one calculation's memory, time or number of runs.", "Its magnetic state has less symmetry than its space group, as has any distortion that comes with it, which can split modes, and where it makes two kinds of one named point, the softer is listed.", "The electrons are smeared by 0.15 eV, which weakens any anomaly that comes from the Fermi surface.", "On a superlattice under 10 Å across the displacements may be off by 5% or more, since it has few of the long waves on which they rest.", "The sums over the modes are given whether or not the crystal survives to each temperature, and leave out anharmonicity, thermal expansion, the electrons' part and the spins' part.", "The k-points can move a metal's low modes far: in our tests a denser mesh raised one by half in one metal, and made a large imaginary one real in another.", "An instability that the Fermi surface causes between the calculated wavevectors could be missed, as could a weak one to a uniform strain.", "The Debye temperature is that of a Debye spectrum with the same mean frequency, and can lie far from the usual one, which rests on the sound waves.", "The remaining notes are on the crystal's structure and ground state.", "A real form can lie above another if it is made at high pressure or temperature. DFT can also misrank two forms, as r²SCAN puts rutile above anatase, and hcp Co above bcc.", "A non-collinear magnetic order, of which none was calculated, may be lower.", "r²SCAN can give a metal moments that are too large, or that the real one lacks, and can choose the wrong order.", "r²SCAN's large moments on Mn made several metals' volumes over 5% too large in our tests."], "caution": "The crystal's structure or ground state is in some doubt; see the notes after the results.", "structure": {"cell": {"a": 4.855}, "sites": [["Mn", "4a", 0.3619, 0.3619, 0.3619], ["Ge", "4a", 0.6558, 0.6558, 0.6558]], "relaxed_in": "r²SCAN", "starting_structure": "a calculated one from the Materials Project"}, "values": {"has_imaginary_modes": false, "highest_frequency_cm-1": 273, "optical_frequencies_at_gamma_cm-1": [102, 109, 113, 115, 128, 133, 138, 138, 186, 189, 192, 198, 199, 201, 211, 216, 222, 229, 267, 271, 272], "frequencies_at_zone_boundary_cm-1": {"X": [72, 77, 85, 90, 108, 112, 120, 123, 132, 136, 143, 156, 173, 187, 190, 199, 203, 205, 213, 215, 254, 254, 267, 273], "M": [84, 87, 90, 97, 106, 118, 121, 126, 131, 134, 148, 162, 177, 185, 187, 192, 199, 209, 209, 212, 249, 259, 260, 266], "R": [99, 99, 102, 102, 117, 117, 129, 129, 132, 132, 144, 144, 167, 167, 182, 182, 206, 206, 218, 218, 244, 244, 255, 255]}, "dispersion_cm-1": {"(ζ, 0, 0)": {"ζ = 0": [0, 0, 0, 102, 109, 113, 115, 128, 133, 138, 138, 186, 189, 192, 198, 199, 201, 211, 216, 222, 229, 267, 271, 272], "ζ = 1/8*": [23, 25, 38, 103, 110, 110, 116, 126, 134, 135, 140, 180, 190, 191, 196, 199, 201, 211, 216, 226, 226, 267, 270, 272], "ζ = 1/4*": [46, 49, 72, 102, 107, 115, 117, 121, 125, 136, 146, 168, 185, 187, 195, 202, 202, 210, 212, 220, 235, 264, 268, 271], "ζ = 3/8*": [66, 70, 91, 103, 109, 110, 117, 117, 126, 137, 149, 156, 178, 182, 191, 197, 206, 206, 213, 217, 244, 259, 268, 270], "ζ = 1/2": [82, 82, 90, 90, 111, 111, 118, 118, 133, 133, 150, 150, 177, 177, 190, 190, 208, 208, 214, 214, 252, 252, 269, 269]}, "(ζ, ζ, 0)": {"ζ = 0": [0, 0, 0, 102, 109, 113, 115, 128, 133, 138, 138, 186, 189, 192, 198, 199, 201, 211, 216, 222, 229, 267, 271, 272], "ζ = 1/8*": [33, 34, 54, 104, 108, 111, 114, 123, 132, 135, 144, 178, 185, 192, 195, 200, 202, 210, 217, 224, 228, 267, 268, 272], "ζ = 1/4*": [61, 64, 96, 102, 107, 111, 116, 119, 124, 137, 151, 163, 177, 183, 193, 198, 201, 210, 213, 217, 239, 263, 265, 269], "ζ = 3/8*": [80, 86, 95, 97, 106, 111, 124, 126, 129, 142, 151, 158, 171, 175, 188, 194, 196, 204, 211, 214, 248, 256, 262, 265], "ζ = 1/2": [88, 88, 95, 95, 108, 108, 131, 131, 133, 133, 154, 154, 173, 173, 191, 191, 197, 197, 210, 210, 252, 252, 261, 261]}, "(ζ, ζ, ζ)": {"ζ = 0": [0, 0, 0, 102, 109, 113, 115, 128, 133, 138, 138, 186, 189, 192, 198, 199, 201, 211, 216, 222, 229, 267, 271, 272], "ζ = 1/8*": [40, 41, 66, 104, 108, 110, 112, 123, 130, 137, 143, 174, 185, 191, 195, 201, 204, 208, 217, 222, 233, 266, 267, 270], "ζ = 1/4*": [72, 75, 97, 106, 109, 111, 114, 118, 126, 139, 152, 157, 177, 185, 190, 192, 199, 211, 212, 219, 243, 259, 261, 264], "ζ = 3/8*": [91, 99, 101, 105, 108, 113, 118, 125, 129, 135, 151, 156, 172, 176, 183, 186, 197, 206, 215, 219, 246, 250, 255, 258], "ζ = 1/2": [99, 99, 102, 102, 117, 117, 129, 129, 132, 132, 144, 144, 167, 167, 182, 182, 206, 206, 218, 218, 244, 244, 255, 255]}}, "density_of_states": {"bin_width_cm-1": 20, "percent_of_modes": [0, 0, 1, 3, 9, 15, 12, 9, 6, 14, 13, 2, 8, 8]}, "mean_frequency_cm-1": 166, "mean_frequency_by_element_cm-1": {"Mn": 182, "Ge": 150}, "debye_temperature_of_the_mean_frequency_K": 319, "widest_gap_cm-1": 0, "zero_point_energy_meV_per_atom": 30.9, "vibrational_free_energy_meV_per_atom": {"50 K": 31, "100 K": 27, "200 K": 9, "298 K": -20, "600 K": -153, "1000 K": -388}, "vibrational_entropy_J_per_K_mol_atoms": {"50 K": 2.7, "100 K": 10.5, "200 K": 23.9, "298 K": 33.0, "600 K": 49.9, "1000 K": 62.5}, "isochoric_heat_capacity_J_per_K_mol_atoms": {"50 K": 6.6, "100 K": 15.8, "200 K": 21.9, "298 K": 23.5, "600 K": 24.6, "1000 K": 24.8}, "isochoric_specific_heat_at_298_K_J_per_g_K": 0.369, "mean_on_site_force_constant_N_per_m": {"Mn": 116, "Ge": 112}, "rms_displacement_along_one_axis_at_298_K_Å": {"Mn": 0.081, "Ge": 0.086}, "rms_displacement_along_one_axis_at_0_K_Å": {"Mn": 0.044, "Ge": 0.043}}, "ground_state": {"method": "r²SCAN", "program": "dft", "energy_above_hull_meV_per_atom": 88, "magnetic_order": "antiferromagnetic"}, "notes_on_the_results": {"notes": ["For the interpolation, each force constant is shared among its pair's periodic images, with weights that fall as the seventh power of their distance, and the shares are then adjusted to meet Born and Huang's conditions of rotational invariance and zero stress. That leaves the modes at the superlattice's own wavevectors as they were calculated.", "The zone's boundary is listed only where a wave doubles the cell. The softest mode there has 62% of its kinetic energy on Ge and 38% on Mn, and moves the atoms mostly across the wavevector. Ge moves furthest.", "The spectrum has no gap wider than 6 cm⁻¹.", "The forces are those of its calculated antiferromagnetic order at 0 K.", "The dispersion's lines are in the reciprocal axes of the conventional cell, and run from Γ up to the wave that doubles the primitive cell. A point with * is interpolated, which is least sure for the lowest branches, and can make a real mode imaginary, or an imaginary one real. On a superlattice under 10 Å across, a low mode with * can be off by half or more, as one was in our test of HfVGe. The moments make some equivalent directions unlike. Each line is only one of those, and its indices don't say which.", "The remaining notes are on the crystal's structure and ground state.", "Another structure of this formula, one built by analogy with a form of NiGe, in space group P6_3/mmc, lies 57 meV per atom below the crystal.", "In its magnetic order, a distortion strains the crystal by up to 1.0% and shifts atoms by up to 0.04 Å, which is averaged out in the structure that is given."]}, "run_times": {"this_property": ["r²SCAN single point, 109 runs (spin-polarised): from 40 s (16 atoms, 384 k-points) to 8.5 min (32 atoms, 192 k-points) on 16 vCPUs, summing to 3.5 h.", "phonopy, phonon spectrum and thermal properties from given force constants (8 atoms): 2 s on 4 vCPUs (AMD EPYC).", "phonopy, phonon spectrum and thermal properties from given force constants (8 atoms): 2 s on 1 vCPU (Intel Xeon).", "phonopy, phonon density of states from given force constants (8 atoms): 1 s on 1 vCPU (Intel Xeon).", "phonopy, phonon dispersion from given force constants (8 atoms): 1 s on 1 vCPU (Intel Xeon).", "Together these used 56 vCPU-hours."]}}